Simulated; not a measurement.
{"formula": "Ca6TeSe5", "space_group": "C2/m", "property": "electronic permittivity and Born charges", "method": {"name": "HSE06 perturbation theory, with the ions held, on the structure from r²SCAN+rVV10", "program": "dft", "known_error": "In our tests of HSE06 on 19 crystals without moments, the electronic permittivity was typically 2% from the measured one, and at worst 35% too low."}, "notes": ["The indices and the reflectance, at normal incidence, hold well below the gap and above the vibrations, and the polarisability is by Clausius and Mossotti's relation. A single permittivity is a mean over directions, and the single index and the reflectance follow from the mean electronic permittivity. The principal indices are listed lowest first, and the birefringence is their spread.", "Tensors have x along a and y in the plane of a and b, and a Born tensor is that of the atom at its site's listed position, with a row for each direction of the field. An element's sites are numbered in the structure's order.", "The structure's stability wasn't tested in HSE06.", "The values leave out spin–orbit coupling.", "The remaining notes are on the crystal's structure and ground state.", "The gap in r²SCAN+rVV10 is typically 20 to 30% too narrow, by our tests.", "With spin–orbit coupling a gap in r²SCAN+rVV10 is usually too narrow, so it needn't be nearer the real one than the gap without."], "values": {"electronic_permittivity": 5.15, "refractive_index": 2.27, "principal_refractive_indices": [2.269, 2.269, 2.269], "birefringence": 0.001, "reflectance_below_the_gap": 0.151, "electronic_polarisability_Å3_per_formula_unit": 44.5, "electronic_permittivity_tensor": [[5.15, 0, 0], [0, 5.15, 0], [0, 0, 5.15]], "born_charges_e": [{"site": "Ca1", "mean": 2.32, "tensor": [[2.35, 0, -0.03], [0, 2.28, 0], [-0.03, 0, 2.33]]}, {"site": "Ca2", "mean": 2.32, "tensor": [[2.3, 0.03, 0.02], [0.03, 2.34, 0.03], [0.02, 0.03, 2.31]]}, {"site": "Te", "mean": -2.11, "tensor": [[-2.12, 0, 0], [0, -2.12, 0], [-0.01, 0, -2.1]]}, {"site": "Se1", "mean": -2.36, "tensor": [[-2.36, 0, 0.02], [0, -2.35, 0], [0.03, 0, -2.36]]}, {"site": "Se2", "mean": -2.37, "tensor": [[-2.37, 0, 0], [0, -2.37, 0], [0, 0, -2.36]]}, {"site": "Se3", "mean": -2.35, "tensor": [[-2.35, 0, -0.01], [0, -2.35, 0], [-0.01, 0, -2.36]]}]}, "structure": {"cell": {"a": 7.333, "b": 12.696, "c": 7.328, "beta": 109.5}, "sites": [["Ca", "4i", 0.2591, 0, 0.7443], ["Ca", "8j", 0.2427, 0.3277, 0.7452], ["Te", "2a", 0, 0, 0], ["Se", "2d", 0, 0.5, 0.5], ["Se", "4g", 0, 0.3334, 0], ["Se", "4h", 0, 0.1649, 0.5]], "relaxed_in": "r²SCAN+rVV10", "starting_structure": "a calculated one from the Alexandria database"}, "ground_state": {"method": "r²SCAN+rVV10", "program": "dft", "energy_above_hull_meV_per_atom": 16, "magnetic_order": "none"}, "run_times": {"this_property": ["HSE06 single point (12 atoms, 20 k-points): 21 s on 16 vCPUs (Intel Xeon).", "HSE06 DFPT permittivity and Born charges with their ground state (12 atoms, 20 k-points, further k-points of its own for the field's response): 3.0 min on 32 vCPUs (Intel Xeon).", "Together these used 1.7 vCPU-hours."]}}